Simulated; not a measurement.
{"formula": "FeV2Se4", "space_group": "Cm", "property": "effective masses", "method": {"name": "r²SCAN without spin–orbit coupling or phonons, as the bare bands' conductivity masses, averaged over each edge's carriers at 300 K", "program": "The DFT code and BoltzTraP2 26.3.1", "known_error": "We have no test on magnets, whose masses depend strongly on the functional."}, "notes": ["A carrier's mass is the harmonic mean over directions.", "The distance to the next band is the least at one k-point, among the states within 0.1 eV of the edge.", "A density-of-states mass is that of one band with both spins which would hold as many carriers.", "The moments are held in their order, which a real crystal may have lost at 300 K. Another order, even of nearly the same energy, can halve or double a heavy mass.", "Coordinates of k are in the reciprocal axes of the conventional cell.", "The remaining notes are on the crystal's structure and ground state.", "r²SCAN's large moments can open a gap in a chalcogenide or pnictide of Fe, Co or Ni that is really a metal, as FeSe is, though a real gap may also be over twice as wide.", "r²SCAN can choose the wrong magnetic order, or give one to a crystal that really has none."], "caution": "Some of these results are doubtful; see the notes after them.", "values": {"electron_mass_mₑ": 1.9, "electron_masses_by_direction_mₑ": {"at 10° from the normal to the ab plane": 1.2, "along b": 1.8, "at 10° from a": 5.1}, "electron_density_of_states_mass_mₑ": 1.9, "effective_density_of_conduction_states_at_300_K_per_cm3": 6.3e+19, "conduction_bottom_at": "near k = (0.6, 0, 0.11)", "distance_to_the_next_conduction_band_of_its_spin_eV": 0.2, "distance_to_the_conduction_bottom_of_the_other_spin_eV": 0.7, "hole_mass_mₑ": 1.7, "hole_masses_by_direction_mₑ": {"at 12° from [10−1]": 1.1, "along b": 2.1, "at 30° from [101]": 2.7}, "hole_density_of_states_mass_mₑ": 2.0, "effective_density_of_valence_states_at_300_K_per_cm3": 7.1e+19, "valence_top_at": "near k = (0.17, 0, 0.17)", "distance_to_the_next_valence_band_of_its_spin_eV": 0.11, "distance_to_the_valence_top_of_the_other_spin_eV": 0.08}, "structure": {"cell": {"a": 13.192, "b": 3.611, "c": 6.336, "beta": 116.96}, "sites": [["Fe", "2a", 0, 0, 0], ["V", "2a", 0.2584, 0, 0.3253], ["V", "2a", 0.516, 0, 0.6212], ["Se", "2a", 0.1473, 0, 0.8687], ["Se", "2a", 0.3701, 0, 0.7665], ["Se", "2a", 0.6212, 0, 0.3417], ["Se", "2a", 0.8952, 0, 0.3003]], "relaxed_in": "r²SCAN", "starting_structure": "a calculated one from the Materials Project"}, "ground_state": {"method": "r²SCAN", "program": "dft", "energy_above_hull_meV_per_atom": 25, "magnetic_order": "ferrimagnetic"}, "notes_on_the_results": {"notes": ["HSE06 puts the conduction bottom at zone-boundary point k = (1, 0, 0), so the electrons' masses may differ from these.", "HSE06 puts the valence top at Γ, so the holes' masses may differ from these.", "The gap of these bands, 0.19 eV, is well under HSE06's, 0.52, but HSE06 can overstate the gaps of such compounds, so either may be the nearer.", "The real crystal may be a metal, without these band edges."]}, "run_times": {"this_property": ["r²SCAN single point with band energies, 6 runs (7 atoms, 432 k-points, spin-polarised): from 16 s (bands at 2 k-points) to 47 s (bands at 320 k-points) on 16 vCPUs (AMD EPYC), summing to 3.5 min.", "BoltzTraP2, band interpolation and Boltzmann transport (7 atoms, 8 bands, 610 irreducible k-points): 13 s on 4 vCPUs (AMD EPYC).", "Together these used 58 vCPU-minutes."]}}